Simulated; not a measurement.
{"formula": "Cu2SiSe3", "space_group": "Cmc2_1", "property": "infrared spectrum", "method": {"name": "r²SCAN, from the harmonic vibrations at Γ and the Born charges", "program": "dft", "known_error": "In our tests of r²SCAN on 200 measured infrared and Raman lines of 41 crystals, half of the frequencies were within 1.6% and nine in ten within 7%, soft ones worst, but no intensity was compared with a measurement."}, "notes": ["By symmetry, the optical modes are 8A2, seen in Raman spectra alone; and 9A1 + 7B1 + 9B2, seen in both Raman and infrared spectra.", "Only a few kinds of bond are examined in naming a mode's motion, so it may also stretch others.", "The lines are at their harmonic, transverse frequencies. Stability away from Γ wasn't calculated. Intensities are areas, averaged over directions and for a mole of the formula as it's written. A relative one has the largest as 100, and is null where symmetry forbids the line. Brackets give the direction of the field that is absorbed. Only the main shares of the kinetic energy are given.", "The remaining notes are on the crystal's structure and ground state.", "r²SCAN puts Cu's and Ag's filled d levels too high, so such a compound's gap is typically 0.6 to 1.1 eV too narrow, and can close."], "caution": "Some of these results are doubtful; see the notes after them.", "values": {"infrared_active_lines": 25, "strongest_line_cm-1": 426, "its_intensity_km_per_mol": 359, "total_intensity_km_per_mol": 1206, "highest_polar_longitudinal_frequency_cm-1": 444, "lines": [{"frequency_cm-1": 51, "symmetry": "A2", "relative_intensity": null, "raman_active": true, "kinetic_energy": "Cu 52%, Se 45%"}, {"frequency_cm-1": 54, "symmetry": "A1 (∥ c)", "relative_intensity": 0, "raman_active": true, "kinetic_energy": "Cu 49%, Se 47%"}, {"frequency_cm-1": 69, "symmetry": "A2", "relative_intensity": null, "raman_active": true, "kinetic_energy": "Cu 64%, Se 36%"}, {"frequency_cm-1": 71, "symmetry": "B1 (∥ a)", "relative_intensity": 0, "raman_active": true, "kinetic_energy": "Cu 64%, Se 36%"}, {"frequency_cm-1": 83, "symmetry": "B2 (∥ b)", "relative_intensity": 0, "raman_active": true, "kinetic_energy": "Cu 65%, Se 32%"}, {"frequency_cm-1": 87, "symmetry": "A1 (∥ c)", "relative_intensity": 0, "raman_active": true, "kinetic_energy": "Cu 67%, Se 28%"}, {"frequency_cm-1": 94, "symmetry": "B1 (∥ a)", "relative_intensity": 0, "raman_active": true, "kinetic_energy": "Cu 62%, Se 32%"}, {"frequency_cm-1": 96, "symmetry": "A2", "relative_intensity": null, "raman_active": true, "kinetic_energy": "Cu 48%, Se 43%"}, {"frequency_cm-1": 101, "symmetry": "B2 (∥ b)", "relative_intensity": 0, "raman_active": true, "kinetic_energy": "Cu 50%, Se 42%"}, {"frequency_cm-1": 122, "symmetry": "A1 (∥ c)", "relative_intensity": 0, "raman_active": true, "kinetic_energy": "Se 55%, Cu 28%, Si 17%"}, {"frequency_cm-1": 138, "symmetry": "B1 (∥ a)", "relative_intensity": 3, "raman_active": true, "kinetic_energy": "Cu 56%, Se 41%", "motion": "stretches Cu–Se"}, {"frequency_cm-1": 144, "symmetry": "A2", "relative_intensity": null, "raman_active": true, "kinetic_energy": "Se 56%, Cu 38%", "motion": "stretches Cu–Se"}, {"frequency_cm-1": 144, "symmetry": "B2 (∥ b)", "relative_intensity": 2, "raman_active": true, "kinetic_energy": "Cu 77%, Se 20%", "motion": "stretches Cu–Se"}, {"frequency_cm-1": 153, "symmetry": "A1 (∥ c)", "relative_intensity": 0, "raman_active": true, "kinetic_energy": "Cu 56%, Se 38%", "motion": "stretches Cu–Se"}, {"frequency_cm-1": 162, "symmetry": "A2", "relative_intensity": null, "raman_active": true, "kinetic_energy": "Se 72%, Cu 28%", "motion": "stretches Cu–Se"}, {"frequency_cm-1": 166, "symmetry": "B1 (∥ a)", "relative_intensity": 2, "raman_active": true, "kinetic_energy": "Se 78%, Cu 22%", "motion": "stretches Cu–Se"}, {"frequency_cm-1": 172, "symmetry": "B2 (∥ b)", "relative_intensity": 0, "raman_active": true, "kinetic_energy": "Se 70%, Cu 25%", "motion": "stretches Cu–Se"}, {"frequency_cm-1": 185, "symmetry": "A2", "relative_intensity": null, "raman_active": true, "kinetic_energy": "Se 67%, Cu 32%", "motion": "stretches Cu–Se"}, {"frequency_cm-1": 191, "symmetry": "B2 (∥ b)", "relative_intensity": 3, "raman_active": true, "kinetic_energy": "Se 78%, Cu 21%", "motion": "stretches Cu–Se"}, {"frequency_cm-1": 191, "symmetry": "B1 (∥ a)", "relative_intensity": 4, "raman_active": true, "kinetic_energy": "Se 70%, Cu 27%", "motion": "stretches Cu–Se"}, {"frequency_cm-1": 191, "symmetry": "A1 (∥ c)", "relative_intensity": 5, "raman_active": true, "kinetic_energy": "Se 79%, Cu 20%", "motion": "stretches Cu–Se"}, {"frequency_cm-1": 200, "symmetry": "B2 (∥ b)", "relative_intensity": 5, "raman_active": true, "kinetic_energy": "Se 79%, Cu 20%", "motion": "stretches Cu–Se"}, {"frequency_cm-1": 202, "symmetry": "A1 (∥ c)", "relative_intensity": 2, "raman_active": true, "kinetic_energy": "Se 72%, Cu 27%", "motion": "stretches Cu–Se"}, {"frequency_cm-1": 204, "symmetry": "A2", "relative_intensity": null, "raman_active": true, "kinetic_energy": "Se 63%, Cu 37%", "motion": "stretches Cu–Se"}, {"frequency_cm-1": 204, "symmetry": "B1 (∥ a)", "relative_intensity": 0, "raman_active": true, "kinetic_energy": "Se 63%, Cu 37%", "motion": "stretches Cu–Se"}, {"frequency_cm-1": 205, "symmetry": "A1 (∥ c)", "relative_intensity": 7, "raman_active": true, "kinetic_energy": "Se 77%, Cu 20%", "motion": "stretches Cu–Se"}, {"frequency_cm-1": 212, "symmetry": "B2 (∥ b)", "relative_intensity": 1, "raman_active": true, "kinetic_energy": "Se 87%"}, {"frequency_cm-1": 302, "symmetry": "A1 (∥ c)", "relative_intensity": 97, "raman_active": true, "kinetic_energy": "Si 75%, Se 25%", "motion": "stretches Si–Se"}, {"frequency_cm-1": 344, "symmetry": "B2 (∥ b)", "relative_intensity": 7, "raman_active": true, "kinetic_energy": "Si 86%", "motion": "stretches Si–Se"}, {"frequency_cm-1": 380, "symmetry": "B2 (∥ b)", "relative_intensity": 83, "raman_active": true, "kinetic_energy": "Si 82%, Se 17%", "motion": "stretches Si–Se"}, {"frequency_cm-1": 387, "symmetry": "A1 (∥ c)", "relative_intensity": 12, "raman_active": true, "kinetic_energy": "Si 81%, Se 19%", "motion": "stretches Si–Se"}, {"frequency_cm-1": 426, "symmetry": "B1 (∥ a)", "relative_intensity": 100, "raman_active": true, "kinetic_energy": "Si 81%, Se 19%", "motion": "stretches Si–Se"}, {"frequency_cm-1": 430, "symmetry": "A2", "relative_intensity": null, "raman_active": true, "kinetic_energy": "Si 82%, Se 17%", "motion": "stretches Si–Se"}]}, "structure": {"cell": {"a": 11.557, "b": 6.717, "c": 6.399}, "sites": [["Cu", "8b", 0.1627, 0.1639, 0], ["Si", "4a", 0, 0.3303, 0.4717], ["Se", "4a", 0, 0.3391, 0.8485], ["Se", "8b", 0.1639, 0.1739, 0.3731]], "relaxed_in": "r²SCAN", "starting_structure": "a calculated one from the Open Quantum Materials Database"}, "ground_state": {"method": "r²SCAN", "program": "dft", "energy_above_hull_meV_per_atom": 24, "magnetic_order": "none"}, "notes_on_the_results": {"notes": ["The second strongest line, at 302 cm⁻¹, is 97% as strong as the strongest, so a small error could make them change places.", "The Born charges, as means over directions and each element's atoms, are 0.80 for Cu, 2.81 for Si and −1.47 for Se. A line's dipole needn't follow from the mean Born charges, since their principal values run from −3.16 to −0.71 for Se."]}, "run_times": {"this_property": ["r²SCAN DFPT Γ-point phonons, permittivity and Born charges with their ground state (12 atoms, 96 k-points, 336-point k-mesh for the density and further k-points of its own for the field's response): 4.0 min on 16 vCPUs (AMD EPYC)."]}}